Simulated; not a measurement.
{"formula": "Cr2NiB2", "space_group": "P4/mbm", "property": "magnetocrystalline anisotropy and orbital moments", "method": {"name": "r²SCAN with spin–orbit coupling, in the projected form, by second variation, summed by tetrahedra, without the spins' canting", "program": "dft", "known_error": "On 20 ferromagnetic metals in our tests, given their measured structures and orders, it had the measured easy direction for 16 and the anisotropy constant within a factor of two for 10, but another order can reverse its sign. r²SCAN has no unique form for spins that can tilt. On 60 random magnets with small cells, in the DFT code but with smearing, older PAW data and coarser k-meshes, the spin–orbit part in its multicollinear form, which we trust less, differed from the projected form's by a median of 21%, and had the other sign for 6."}, "notes": ["The anisotropy is for 0 K, and includes the dipolar energy. We haven't tested the orbital moments against measurements.", "The remaining notes are on the crystal's structure and ground state.", "r²SCAN puts the magnetic metals Cr, Fe and Co too low in energy beside many of their compounds, so one that has been made can seem unstable, most of all where that element is among its competing phases.", "r²SCAN can give a metal moments that are too large, or that the real one lacks, and can choose the wrong order."], "caution": "The crystal's structure or ground state is in some doubt; see the notes after the results.", "values": {"anisotropy_constant_MJ_per_m3": -0.31, "anisotropy_energy_meV_per_magnetic_atom": -0.043, "easy_plane_at_right_angles_to": "c", "direction_is_clear_of_the_k_point_error": true, "orbital_moments_μB": {"spins along c": {"Cr": -0.008}, "spins along a": {"Cr": -0.009}}}, "structure": {"cell": {"a": 5.34, "c": 3.149}, "sites": [["Cr", "4g", 0.1745, 0.6745, 0], ["Ni", "2b", 0, 0, 0.5], ["B", "4h", 0.3834, 0.8834, 0.5]], "relaxed_in": "r²SCAN", "starting_structure": "a calculated one from the Alexandria database"}, "ground_state": {"method": "r²SCAN", "program": "dft", "energy_above_hull_meV_per_atom": 17, "magnetic_order": "antiferromagnetic"}, "notes_on_the_results": {"notes": ["In the calculated order, spins are parallel out to 2.64 Å, and opposed in all of the Cr–Cr pairs at 2.79 Å and in all at 3.15 Å. The real crystal's pattern can be another.", "Spin–orbit coupling is added to the collinear state by second variation. In r²SCAN the spin moments within atomic spheres are Cr ±1.81 μB.", "The spins lie in the plane at right angles to c. Along c they cost 0.043 meV per magnetic atom more, so K = −0.307 MJ/m³, to within about 0.020 from the k-points and how they are summed.", "In meV per magnetic atom, the energy along a less that along c is made of −0.051 from spin–orbit coupling in second variation with smearing, +0.003 from removing the smearing and +0.005 from the dipolar fields between the atoms (without a sample's shape). Half the change in each element's spin–orbit energy is Cr +0.004, Ni −0.053, B +0.000. That splits what two elements cause together equally between them, and would add up to the first part if second order were exact.", "Orbital moments are means over a site's atoms, projected on orthogonalised (Löwdin) atomic orbitals, in second variation, and positive where parallel to the atom's spin.", "The dipolar part is summed over the spin density of the run without spin–orbit coupling. It leaves out each atom's field on itself, taking an atom to be all the points that lie nearest to it. With touching spheres as the atoms, it would be +0.004 meV per magnetic atom, in place of +0.005.", "In its projected form, r²SCAN sees the spin density only along the direction that is being tested, so a tilt of the spins away from that direction has no exchange field. Symmetry lets the spins cant when they lie along some of these directions. The projected form leaves out the energy of that canting, which can exceed the whole anisotropy, and reverse its sign.", "The finest k-mesh has 1,728 points. The directions' energies are summed on it by tetrahedra, which have no smearing but converge more slowly with the k-mesh. The density, the spin and orbital moments and the elements' shares have a Gaussian smearing of 0.1 eV. The PAW data and the cutoff, of 528 eV, are the defaults of the DFT code.", "The remaining notes are on the crystal's structure and ground state.", "Another structure of this formula, one built by analogy with a form of W₂NiB₂, in space group Immm, lies 10 meV per atom below the crystal."]}, "run_times": {"this_property": ["r²SCAN single point (20 atoms, 216 k-points, spin-polarised): 41 s on 4 vCPUs (Intel Xeon).", "NumPy and SciPy, dipolar sum over the spin density: 15 s on 4 vCPUs (Intel Xeon).", "r²SCAN single point with force-theorem magnetic anisotropy, continued from the converged state (20 atoms, 216 k-points, 1,728-point k-mesh for the non-self-consistent bands, spin-polarised): 7.1 min on 4 vCPUs (Intel Xeon).", "Together these used 32 vCPU-minutes."]}}